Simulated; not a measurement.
{"formula": "In3Ga5O12", "space_group": "Ia-3d", "property": "relaxed structure and formation energy", "method": {"name": "r²SCAN", "program": "dft", "known_error": "On oxides and halides in our tests, it missed measured formation enthalpies by 0.07 eV per atom and volumes by 1% on average. Its competing phases and elements may have used any of our builds. Put on one zero, their energies agreed within 0.13 meV per atom in nine of ten, but about one magnetic run in fifty ended in another state."}, "notes": ["A learned potential took the relaxation's first steps, and DFT finished it. No distortion of lower symmetry was looked for, except any that an order of spins or orbitals brings, so the crystal may be unstable against one.", "The hull is built from a list of measured and predicted phases of these elements, in the same method. Most of those were relaxed by a learned potential and then loosely by DFT, which in a few left the potential's cell as it was.", "A label such as Ga1 counts that element's sites, in the structure's order.", "The formation energy is relative to tetragonal In, α-Ga and O₂ molecules.", "Our list of phases has no other structure of this formula, so none was compared.", "The gap of an oxide of Zn, Cd, In or tetravalent Sn in r²SCAN is often half the real one."], "values": {"formation_energy_eV_per_atom": -1.956, "energy_above_hull_meV_per_atom": 44, "cohesive_energy_eV_per_atom": 4.73, "band_gap_eV": 2.4, "gap_is_direct": true, "least_direct_gap_eV": 2.4, "density_g_per_cm3": 6.62, "volume_Å3_per_atom": 11.1, "magnetic_order": "none", "dimensions_of_bonding": 3, "is_polar": false, "nearest_neighbours_Å": {"Ga–O": 1.83, "In–O": 2.28}, "neighbours": {"In": "8 O (4 at 2.28 and 4 at 2.39 Å)", "Ga1": "6 O at 1.98 Å [GaO₆ octahedron, angles 83 to 97°]", "Ga2": "4 O at 1.83 Å [GaO₄ tetrahedron, angles 97 to 116°]", "O": "2 Ga at 1.83 and 1.98 Å (125° apart) and 2 In at 2.28 and 2.39 Å"}, "shortest_distances_of_other_pairs_Å": {"In–Ga": 3.03, "Ga–Ga": 3.38, "In–In": 3.71}, "lowest_mixture_of_other_formulas": [{"formula": "InGaO3", "space_group": "P6_3/mmc", "share_of_atoms": 0.75, "formation_energy_eV_per_atom": -1.971, "structure_is_from": "the Materials Project"}, {"formula": "Ga2O3", "space_group": "C2/m", "share_of_atoms": 0.25, "formation_energy_eV_per_atom": -2.087, "structure_is_from": "the Materials Project"}], "energy_above_that_mixture_meV_per_atom": 44}, "structure": {"cell": {"a": 12.109}, "sites": [["In", "24c", 0.125, 0, 0.25], ["Ga", "16a", 0, 0, 0], ["Ga", "24d", 0.375, 0, 0.25], ["O", "96h", 0.0251, 0.0562, 0.6514]], "relaxed_in": "r²SCAN", "before_relaxation": {"source": "a calculated one from the Alexandria database", "space_group": "Ia-3d", "cell": {"a": 12.284}, "sites": [["In", "24c", 0.125, 0, 0.25], ["Ga", "16a", 0, 0, 0], ["Ga", "24d", 0.375, 0, 0.25], ["O", "96h", 0.0247, 0.0554, 0.6517]]}}, "notes_on_the_results": {"notes": ["Through its 8 O, In shares edges with 4 In and 6 Ga, and corners with 4 Ga. Through its 6 O, Ga1 shares edges with 6 In, and corners with 6 Ga (Ga–O–Ga 125°). Through its 4 O, Ga2 shares edges with 2 In, and corners with 4 In and 4 Ga (Ga–O–Ga 125°).", "No moments survive from a start with parallel spins.", "The band gap is direct, at Γ. The valence bands are as high at a point near k = (0.25, 0.25, 0), to within 0.01 eV. Here k is in the reciprocal axes of the conventional cell."]}, "run_times": {"relaxation_and_ground_state": ["The learned potential PET-MAD, first guess at the structure, which DFT may not use (80 atoms): 21 s on 4 vCPUs (AMD EPYC).", "r²SCAN single point, 2 runs (80 atoms): 39 s (3×3×3 k-mesh, spin-polarised) and 49 s (4×4×4 k-mesh) on 4 vCPUs.", "r²SCAN relaxation (80 atoms, 3×3×3 k-mesh, 6 steps): 54 s on 4 vCPUs (Intel Xeon Platinum 8488C).", "r²SCAN single point with band energies, 2 runs (80 atoms, 3×3×3 k-mesh, bands at 8 k-points): 3 s each on one H100 GPU.", "r²SCAN single point with band energies (80 atoms, 3×3×3 k-mesh, bands at 11 k-points): 49 s on 4 vCPUs (Intel Xeon 6975P-C).", "Together these used 14 vCPU-minutes and 6 s of an H100."]}}